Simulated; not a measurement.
{"formula": "HfRh2IrB", "space_group": "P4/mmm", "property": "relaxed structure and formation energy", "method": {"name": "r²SCAN", "program": "dft", "known_error": "On alloys and other crystals with few anions or none in our tests, it missed measured formation enthalpies by 0.05 eV per atom and volumes by 1.5% on average. Its competing phases and elements may have used any of our builds. Put on one zero, their energies agreed within 0.13 meV per atom in nine of ten, but about one magnetic run in fifty ended in another state."}, "notes": ["A learned potential took the relaxation's first steps, and DFT finished it. No distortion of lower symmetry was looked for, except any that an order of spins or orbitals brings, so the crystal may be unstable against one.", "The values with spin–orbit coupling rest on a further run, with no atom moved. All the others leave it out.", "The hull is built from a list of measured and predicted phases of these elements, in the same method. Most of those were relaxed by a learned potential and then loosely by DFT, which in a few left the potential's cell as it was.", "In our tests the cohesive energies of 22 transition metals missed by 0.4 eV per atom on average, and a compound carries its elements' errors in proportion.", "The states at the Fermi level are averaged over about 0.1 eV.", "The formation energy is relative to hcp Hf, fcc Rh, fcc Ir and α-rhombohedral B.", "Our list of phases has no other structure of this formula, so none was compared."], "values": {"formation_energy_eV_per_atom": -0.777, "energy_above_hull_meV_per_atom": 84, "cohesive_energy_eV_per_atom": 6.89, "band_gap_eV": 0.0, "states_at_fermi_level_per_eV_per_atom": 0.04, "unenhanced_sommerfeld_coefficient_mJ_per_K2_per_mol_of_atoms": 0.09, "density_g_per_cm3": 14.05, "volume_Å3_per_atom": 13.88, "magnetic_order": "none", "formation_energy_with_spin_orbit_eV_per_atom": -0.768, "band_gap_with_spin_orbit_eV": 0.0, "states_at_fermi_level_with_spin_orbit_per_eV_per_atom": 0.04, "dimensions_of_bonding": 3, "is_polar": false, "nearest_neighbours_Å": {"Ir–B": 2.05, "Rh–B": 2.06, "Hf–Rh": 2.91}, "neighbours": {"Hf": "8 Rh at 2.91 Å and 4 Ir at 2.91 Å [cuboctahedron]", "Rh": "2 B at 2.06 Å (180° apart), 4 Hf at 2.91 Å, 4 Ir at 2.91 Å and 4 Rh at 2.91 Å", "Ir": "2 B at 2.05 Å (180° apart), 8 Rh at 2.91 Å and 4 Hf at 2.91 Å", "B": "2 Ir at 2.05 Å and 4 Rh at 2.06 Å [BIr₂Rh₄ octahedron]"}, "lowest_mixture_of_other_formulas": [{"formula": "Hf2Rh6B", "space_group": "Fm-3m", "share_of_atoms": 0.5, "formation_energy_eV_per_atom": -0.913, "structure_is_by_analogy": true}, {"formula": "Hf2Ir6B", "space_group": "Fm-3m", "share_of_atoms": 0.3, "formation_energy_eV_per_atom": -0.918, "structure_is_by_analogy": true}, {"formula": "RhB", "space_group": "P6_3/mmc", "share_of_atoms": 0.133, "formation_energy_eV_per_atom": -0.435, "structure_is_from": "the Materials Project"}, {"formula": "HfB2", "space_group": "P6/mmm", "share_of_atoms": 0.067, "formation_energy_eV_per_atom": -1.07, "structure_is_from": "the Materials Project"}], "energy_above_that_mixture_meV_per_atom": 84}, "structure": {"cell": {"a": 4.112, "c": 4.105}, "sites": [["Hf", "1a", 0, 0, 0], ["Rh", "2e", 0, 0.5, 0.5], ["Ir", "1c", 0.5, 0.5, 0], ["B", "1d", 0.5, 0.5, 0.5]], "relaxed_in": "r²SCAN", "before_relaxation": {"source": "a calculated one from the Alexandria database", "space_group": "P4/mmm", "cell": {"a": 4.142, "c": 4.139}, "sites": [["Hf", "1a", 0, 0, 0], ["Rh", "2e", 0, 0.5, 0.5], ["Ir", "1c", 0.5, 0.5, 0], ["B", "1d", 0.5, 0.5, 0.5]]}}, "notes_on_the_results": {"notes": ["No lower state came from starting with parallel spins.", "It has no gap, as the valence and conduction bands overlap, by at least 0.32 eV.", "With spin–orbit coupling it has no gap, as the valence and conduction bands overlap by at least 0.27 eV. Without it there is none, as they overlap by at least 0.32 eV. The two overlaps come from different k-points, so a change in them needn't all be the coupling's."]}, "run_times": {"relaxation_and_ground_state": ["The learned potential PET-MAD, first guess at the structure, which DFT may not use (5 atoms): 10 s on 4 vCPUs (AMD EPYC).", "r²SCAN single point, 5 runs (5 atoms): from 6 s (128 k-points, spin-polarised) to 9 s (1,296 k-points) on 4 vCPUs, summing to 37 s.", "r²SCAN relaxation (5 atoms, 588 k-points, 5 steps): 16 s on 4 vCPUs (Intel Xeon).", "r²SCAN single point with band energies, 2 runs (5 atoms, 600 k-points): 8 s (bands at 31 k-points) and 13 s (bands at 283 k-points) on 4 vCPUs (AMD EPYC).", "r²SCAN single point with band energies (5 atoms, 600 k-points, bands at 907 k-points): 8 s on 16 vCPUs (AMD EPYC).", "r²SCAN single point with density of states (5 atoms, 250 k-points, 2,000-point k-mesh for the density of states): 8 s on 4 vCPUs (AMD EPYC).", "r²SCAN+SOC single point with density of states (5 atoms, 250 k-points, 2,000-point k-mesh for the density of states): 18 s on 16 vCPUs (AMD EPYC).", "r²SCAN+SOC single point with band energies (5 atoms, 250 k-points, bands at 13 k-points): 8 s on 4 vCPUs (AMD EPYC).", "Together these used 14 vCPU-minutes."]}}